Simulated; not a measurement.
{"formula": "Eu3Sb5O12", "space_group": "I-43m", "property": "relaxed structure and formation energy", "method": {"name": "r²SCAN", "program": "dft", "known_error": "On oxides and halides in our tests, it missed measured formation enthalpies by 0.07 eV per atom and volumes by 1% on average. Its competing phases and elements may have used any of our builds. Put on one zero, their energies agreed within 0.13 meV per atom in nine of ten, but about one magnetic run in fifty ended in another state."}, "notes": ["A learned potential took the relaxation's first steps, and DFT finished it. No distortion of lower symmetry was looked for, except any that an order of spins or orbitals brings, so the crystal may be unstable against one.", "The values with spin–orbit coupling rest on a further run, with no atom moved and the spins started along c. All the others leave it out.", "The hull is built from a list of measured and predicted phases of these elements, in the same method. Most of those were relaxed by a learned potential and then loosely by DFT, which in a few left the potential's cell as it was.", "A label such as Sb1 counts that element's sites, in the structure's order.", "r²SCAN puts Eu's filled 4f levels too high, which narrows the gap of a compound of divalent Eu or closes it, and its volume can be 5% too small. It also binds trivalent Eu too weakly, by about 0.6 eV for each Eu atom beyond its usual error, in our test against measurement.", "Beside the open 4f shell of trivalent Ce, Eu or Yb, the gap in r²SCAN usually opens at the 4f levels, and was 4 to 8 times too narrow in our tests on five oxides.", "r²SCAN can choose the wrong magnetic order, or give one to a crystal that really has none."], "caution": "Some of these results are doubtful; see the notes after them.", "structure": {"cell": {"a": 10.908}, "sites": [["Eu", "12d", 0.25, 0.5, 0], ["Sb", "8c", 0.245, 0.245, 0.245], ["Sb", "12e", 0.2801, 0, 0], ["O", "24g", 0.0995, 0.0995, 0.392], ["O", "24g", 0.1381, 0.1381, 0.664]], "relaxed_in": "r²SCAN", "before_relaxation": {"source": "a calculated one from the Materials Project", "space_group": "I-43m", "cell": {"a": 11.048}, "sites": [["Eu", "12d", 0.25, 0.5, 0], ["Sb", "8c", 0.2487, 0.2487, 0.2487], ["Sb", "12e", 0.2767, 0, 0], ["O", "24g", 0.1018, 0.1018, 0.385], ["O", "24g", 0.1363, 0.1363, 0.6661]]}}, "values": {"formation_energy_eV_per_atom": -2.141, "energy_above_hull_meV_per_atom": 14, "cohesive_energy_eV_per_atom": 4.81, "band_gap_eV": 0.17, "gap_is_direct": false, "least_direct_gap_eV": 0.2, "density_g_per_cm3": 6.43, "volume_Å3_per_atom": 16.22, "magnetic_order": "ferromagnetic", "kind_of_order_is_decided_in_this_method": false, "net_moment_μB_per_formula_unit": 18.0, "formation_energy_with_spin_orbit_eV_per_atom": -2.143, "band_gap_with_spin_orbit_eV": 0.2, "dimensions_of_bonding": 3, "is_polar": false, "nearest_neighbours_Å": {"Sb–O": 1.96, "Eu–O": 2.29}, "neighbours": {"Eu": "8 O (4 at 2.29 and 4 at 2.64 Å)", "Sb1": "6 O (3 at 2.01 and 3 at 2.76 Å) [SbO₃ trigonal pyramid]", "Sb2": "4 O (2 at 1.96 and 2 at 2.22 Å, the nearest two 103° apart) [SbO₄, all to one side, with angles of 80, 103 and 148°]", "O1": "2 Sb at 1.96 and 2.76 Å and 2 Eu at 2.29 Å", "O2": "2 Sb at 2.01 and 2.22 Å (138° apart) and 2 Eu at 2.64 Å"}, "shortest_distances_of_other_pairs_Å": {"Eu–Sb": 3.63, "Sb–Sb": 3.8, "Eu–Eu": 3.86}, "lowest_mixture_of_other_formulas": [{"formula": "Eu5Sb3O14", "space_group": "R-3m", "share_of_atoms": 0.66, "formation_energy_eV_per_atom": -2.626, "structure_is_by_analogy": true}, {"formula": "Sb2O3", "space_group": "Fd-3m", "share_of_atoms": 0.3, "formation_energy_eV_per_atom": -1.406, "structure_is_from": "the Materials Project"}, {"formula": "Sb", "share_of_atoms": 0.04}], "energy_above_that_mixture_meV_per_atom": 14}, "measured": ["Measured: volume 16.80 Å³/atom (diffraction)."], "notes_on_the_results": {"notes": ["The lowest orders that were compared lie within 1 meV per magnetic atom of each other, so in this method the crystal would order only below about 10 K, if at all, unless other pairs of spins couple more strongly.", "Through its 8 O, Eu shares edges with 4 Eu and 8 Sb. Through its 6 O, Sb1 shares edges with 6 Eu, and corners with 6 Sb (Sb–O–Sb 106 to 138°). Through its 4 O, Sb2 shares edges with 4 Eu, and corners with 4 Sb (Sb–O–Sb 106 to 138°).", "The formation energy is relative to distorted bcc Eu (antiferromagnetic in r²SCAN), rhombohedral Sb and O₂ molecules.", "Learned potentials relaxed some other structures of this formula and put them higher, and DFT didn't calculate them. The nearest is in space group Im-3m, and is estimated to lie about 100 meV per atom higher.", "The relaxed crystal is itself among the listed phases, one from the Materials Project, and the Materials Project or the COD lists a sample in its space group.", "Its Eu has a moment of about 6 μB, which marks it as trivalent, or nearly so. The real trivalent ion has no moment in its ground state, since its orbital moment, which is left out here, cancels its spin. r²SCAN also puts its one empty majority-spin 4f level at or just above the Fermi level, which closes any real gap or makes it far too narrow.", "The magnetic order is undecided, since the lowest states are too close to rank with confidence.", "The band gap is indirect, from N to Γ. Both edges of the gap belong to the majority spin. The least direct gap within one spin lies at a point near k = (0.23, 0.2, 0.2). Here k is in the reciprocal axes of the conventional cell.", "Spin–orbit coupling changes the gap by at most a third, and on average narrows the direct gaps by under a third of the least one, so the bands are taken not to be inverted by it. Its band edges weren't searched for again with spin–orbit coupling, so its gap with that may be too wide."]}, "run_times": {"relaxation_and_ground_state": ["The learned potential PET-OMat, first guess at the structure, which DFT may not use (40 atoms): 10 s on 4 vCPUs (AMD EPYC).", "r²SCAN single point, 2 runs (40 atoms, 3×3×3 k-mesh, spin-polarised): 43 s (light settings) and 65 s on 4 vCPUs (AMD EPYC).", "r²SCAN single point, 13 runs (spin-polarised): from 15 s (40 atoms, 3×3×3 k-mesh, light settings) to 72 s (40 atoms, 4×4×4 k-mesh) on 16 vCPUs (AMD EPYC), summing to 7.3 min.", "r²SCAN relaxation (40 atoms, 4×4×4 k-mesh, spin-polarised, 6 steps): 63 s on 16 vCPUs (AMD EPYC).", "r²SCAN single point with band energies, 4 runs (40 atoms, spin-polarised): from 40 s (3×3×3 k-mesh, bands at 13 k-points) to 62 s (4×4×4 k-mesh, bands at 25 k-points) on 16 vCPUs (AMD EPYC), summing to 3.3 min.", "r²SCAN+SOC single point with band energies (40 atoms, 3×3×3 k-mesh, bands at 13 k-points): 89 s on 16 vCPUs (AMD EPYC).", "Together these used 3.6 vCPU-hours."]}}